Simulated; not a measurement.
{"formula": "Ho3ScO6", "space_group": "R-3", "property": "phonon spectrum", "method": {"name": "harmonic phonons by finite displacements in r²SCAN", "program": "Our DFT code for the forces and phonopy 4.13 for the interpolation, with our own scripts for the force constants and sums", "known_error": "In our tests of r²SCAN on insulators without moments, the highest optical frequency at Γ, without any longitudinal shift, was typically 1.3% from the measured one (91 crystals) and the entropy at 298 K 1.2% (62), with nine in ten within about 6 and 4%, but one soft polar mode was 30% too low."}, "notes": ["The force constants are from frozen waves at 4 distinct wavevectors, on a superlattice that is at least 13 Å across.", "The LO–TO splitting is from Born charges and ε∞ found by perturbation theory in our DFT code with r²SCAN.", "The optical frequencies at Γ are without the shift of the longitudinal modes.", "The sums over the modes are given whether or not the crystal survives to each temperature, and leave out anharmonicity and thermal expansion.", "The sums also lack the part of the 4f electrons that are held in the core.", "An instability between the calculated wavevectors could be missed, as could a weak one to a uniform strain.", "The Debye temperature is that of a Debye spectrum with the same mean frequency, and can lie far from the usual one, which rests on the sound waves.", "The dispersion's lines are in the reciprocal axes of the conventional cell, and run from Γ up to the wave that doubles the primitive cell. A point with * is interpolated, which is least sure for the lowest branches, and can make a real mode imaginary. At ζ = 0 the longitudinal modes have their shift for that direction.", "Wavevectors q are in the reciprocal axes of the conventional cell.", "Our tests of these vibrations against measurement had no crystal with a partly filled 4f shell in the core.", "The remaining notes are on the crystal's structure and ground state.", "Ho is calculated as trivalent, with its 4f electrons held in the core, so their moment and levels are left out. Its PAW file is pslibrary's, regenerated with an added f projector that was set by agreement with VASP.", "The gap in r²SCAN is usually too narrow, but the 4f levels that are left out, above all Pr's and Tb's, can really lie inside a wide gap, and make the real one narrower still."], "structure": {"cell": {"a": 9.386, "c": 10.886}, "sites": [["Ho", "18f", 0.0412, 0.2669, 0.2057], ["Sc", "3a", 0, 0, 0], ["Sc", "3b", 0, 0, 0.5], ["O", "18f", 0.027, 0.2102, 0.4032], ["O", "18f", 0.0279, 0.1859, 0.8788]], "relaxed_in": "r²SCAN", "starting_structure": "a calculated one from the Materials Project"}, "values": {"has_imaginary_modes": false, "highest_frequency_cm-1": 663, "optical_frequencies_at_gamma_cm-1": [86, 86, 101, 116, 131, 131, 136, 136, 139, 150, 159, 159, 185, 203, 203, 233, 265, 265, 267, 275, 275, 282, 282, 306, 306, 320, 338, 338, 342, 351, 351, 358, 370, 379, 379, 389, 389, 390, 394, 403, 412, 412, 422, 464, 464, 472, 486, 486, 502, 502, 559, 585, 585, 587, 587, 612, 646], "highest_longitudinal_frequency_at_gamma_cm-1": 648, "frequencies_at_zone_boundary_cm-1": {"q = (1/2, 0, 1/2)": [64, 69, 73, 83, 109, 114, 115, 121, 129, 132, 134, 138, 141, 146, 163, 164, 187, 192, 241, 262, 264, 267, 274, 279, 283, 289, 294, 321, 321, 329, 339, 342, 344, 357, 359, 364, 376, 385, 387, 392, 393, 412, 412, 423, 445, 449, 464, 471, 480, 486, 501, 506, 551, 564, 582, 585, 607, 610, 638, 655], "q = (0, 0, 3/2)": [81, 81, 87, 87, 104, 117, 118, 118, 123, 136, 136, 144, 145, 145, 170, 171, 171, 187, 244, 253, 257, 257, 282, 282, 285, 285, 291, 300, 300, 326, 326, 333, 333, 339, 352, 367, 374, 374, 379, 379, 409, 431, 433, 444, 444, 446, 446, 486, 486, 495, 506, 506, 534, 572, 596, 596, 599, 599, 645, 663], "q = (0, 1/2, 1)": [82, 87, 95, 98, 99, 104, 106, 109, 123, 125, 138, 142, 154, 155, 165, 171, 171, 189, 232, 247, 260, 266, 270, 280, 284, 291, 304, 305, 318, 322, 323, 343, 346, 354, 356, 366, 373, 381, 389, 389, 397, 420, 420, 434, 443, 450, 464, 471, 473, 488, 502, 523, 538, 568, 577, 579, 606, 627, 635, 660]}, "dispersion_cm-1": {"(ζ, 0, 0)": {"ζ = 0": [0, 0, 0, 86, 86, 101, 116, 131, 131, 136, 136, 139, 150, 159, 159, 185, 203, 203, 233, 265, 267, 272, 275, 279, 282, 282, 306, 311, 320, 338, 342, 351, 351, 358, 370, 375, 379, 389, 389, 390, 390, 394, 403, 412, 422, 464, 464, 472, 480, 486, 502, 502, 559, 575, 585, 585, 587, 612, 644, 646], "ζ = 3/4*": [77, 81, 84, 94, 101, 110, 118, 119, 124, 129, 138, 141, 147, 150, 157, 171, 180, 185, 237, 258, 263, 266, 276, 278, 287, 291, 295, 307, 308, 317, 331, 346, 348, 352, 358, 359, 371, 379, 384, 391, 405, 415, 426, 431, 442, 456, 460, 466, 479, 487, 504, 511, 547, 571, 578, 592, 597, 614, 640, 659], "ζ = 3/2": [82, 87, 95, 98, 99, 104, 106, 109, 123, 125, 138, 142, 154, 155, 165, 171, 171, 189, 232, 247, 260, 266, 270, 280, 284, 291, 304, 305, 318, 322, 323, 343, 346, 354, 356, 366, 373, 381, 389, 389, 397, 420, 420, 434, 443, 450, 464, 471, 473, 488, 502, 523, 538, 568, 577, 579, 606, 627, 635, 660]}, "(ζ, ζ, 0)": {"ζ = 0": [0, 0, 0, 86, 86, 101, 116, 131, 131, 136, 136, 139, 150, 159, 159, 185, 203, 203, 233, 265, 267, 272, 275, 279, 282, 282, 306, 311, 320, 338, 342, 351, 351, 358, 370, 375, 379, 389, 389, 390, 390, 394, 403, 412, 422, 464, 464, 472, 480, 486, 502, 502, 559, 575, 585, 585, 587, 612, 644, 646], "ζ = 1/3*": [65, 74, 90, 98, 100, 106, 111, 118, 123, 132, 135, 136, 145, 154, 162, 177, 181, 186, 236, 254, 264, 268, 272, 281, 285, 289, 292, 312, 319, 328, 331, 345, 346, 355, 358, 362, 378, 381, 387, 391, 393, 414, 417, 431, 439, 457, 460, 469, 476, 489, 502, 518, 549, 566, 572, 582, 604, 624, 636, 658], "ζ = 1/2": [82, 87, 95, 98, 99, 104, 106, 109, 123, 125, 138, 142, 154, 155, 165, 171, 171, 189, 232, 247, 260, 266, 270, 280, 284, 291, 304, 305, 318, 322, 323, 343, 346, 354, 356, 366, 373, 381, 389, 389, 397, 420, 420, 434, 443, 450, 464, 471, 473, 488, 502, 523, 538, 568, 577, 579, 606, 627, 635, 660]}, "(0, 0, ζ)": {"ζ = 0": [0, 0, 0, 86, 86, 101, 116, 131, 131, 136, 136, 139, 150, 159, 159, 185, 203, 203, 234, 265, 265, 275, 275, 282, 282, 282, 306, 306, 320, 338, 338, 344, 351, 351, 362, 379, 379, 389, 389, 389, 390, 394, 412, 412, 422, 464, 464, 465, 486, 486, 502, 502, 542, 585, 585, 587, 587, 612, 646, 648], "ζ = 3/4*": [59, 59, 102, 103, 103, 108, 119, 119, 123, 128, 128, 132, 149, 149, 152, 181, 185, 185, 240, 264, 264, 270, 281, 281, 286, 286, 299, 307, 307, 324, 324, 347, 351, 351, 365, 366, 366, 376, 390, 390, 408, 409, 425, 425, 430, 463, 467, 467, 480, 480, 504, 504, 546, 586, 586, 590, 597, 597, 640, 656], "ζ = 3/2": [81, 81, 87, 87, 104, 117, 118, 118, 123, 136, 136, 144, 145, 145, 170, 171, 171, 187, 244, 253, 257, 257, 282, 282, 285, 285, 291, 300, 300, 326, 326, 333, 333, 339, 352, 367, 374, 374, 379, 379, 409, 431, 433, 444, 444, 446, 446, 486, 486, 495, 506, 506, 534, 572, 596, 596, 599, 599, 645, 663]}}, "density_of_states": {"bin_width_cm-1": 40, "percent_of_modes": [0, 3, 10, 11, 6, 1, 8, 9, 10, 10, 6, 7, 5, 2, 5, 4, 2]}, "mean_frequency_cm-1": 326, "mean_frequency_by_element_cm-1": {"Ho": 149, "Sc": 295, "O": 420}, "debye_temperature_of_the_mean_frequency_K": 626, "widest_gap_cm-1": 29, "branch_groups": [{"branches": 18, "range_cm-1": [0, 203], "kinetic_energy_percent": {"Ho": 89}}, {"branches": 34, "range_cm-1": [232, 523], "kinetic_energy_percent": {"O": 80, "Sc": 14}}, {"branches": 6, "range_cm-1": [534, 627], "kinetic_energy_percent": {"O": 95}}, {"branches": 2, "range_cm-1": [635, 663], "kinetic_energy_percent": {"O": 95}}], "zero_point_energy_meV_per_atom": 60.7, "vibrational_free_energy_meV_per_atom": {"50 K": 60, "100 K": 59, "200 K": 49, "298 K": 32, "600 K": -58, "1000 K": -235}, "vibrational_entropy_J_per_K_mol_atoms": {"50 K": 1.3, "100 K": 5.0, "200 K": 13.3, "298 K": 20.5, "600 K": 35.9, "1000 K": 48.1}, "isochoric_heat_capacity_J_per_K_mol_atoms": {"50 K": 3.1, "100 K": 8.1, "200 K": 16.0, "298 K": 19.9, "600 K": 23.5, "1000 K": 24.4}, "isochoric_specific_heat_at_298_K_J_per_g_K": 0.313, "mean_on_site_force_constant_N_per_m": {"Ho": 271, "Sc": 260, "O": 181}, "rms_displacement_along_one_axis_at_298_K_Å": {"Ho": 0.061, "Sc": 0.064, "O": 0.074}, "rms_displacement_along_one_axis_at_0_K_Å": {"Ho": 0.029, "Sc": 0.039, "O": 0.054}, "rms_displacement_by_axis_at_298_K_Å": {"Ho": {"c": 0.064, "perpendicular to c": 0.059}, "Sc": {"c": 0.066, "perpendicular to c": 0.063}, "O": {"c": 0.078, "perpendicular to c": 0.072}}}, "ground_state": {"method": "r²SCAN", "program": "our DFT code", "energy_above_hull_meV_per_atom": 0, "magnetic_order_without_4f_moments": "none"}, "notes_on_the_results": {"notes": ["The zone's boundary is listed only where a wave doubles the cell. The softest mode there has 84% of its kinetic energy on Ho and 11% on O."]}, "run_times": {"this_property": ["Our DFT code, r²SCAN single point (20 atoms, 4×4×4 k-mesh): 14 s on 4 vCPUs (AMD EPYC).", "Our DFT code, r²SCAN single point, 95 runs: from 10 s (20 atoms, 4×4×4 k-mesh) to 59 s (40 atoms, 32 k-points) on 16 vCPUs, summing to 39 min.", "Our DFT code, r²SCAN DFPT permittivity and Born charges with their ground state (20 atoms, 54 k-points): 75 s on 16 vCPUs (AMD EPYC).", "phonopy, phonon spectrum and thermal properties from given force constants (20 atoms): 3 s on 4 vCPUs (AMD EPYC).", "phonopy, phonon density of states from given force constants (20 atoms): 2 s on 4 vCPUs (AMD EPYC).", "phonopy, phonon dispersion from given force constants (20 atoms): 1 s on 4 vCPUs (AMD EPYC).", "Together these used 11 vCPU-hours."]}}